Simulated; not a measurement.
{"formula": "MgZrCu", "space_group": "I4mm", "property": "magnetic ground state among collinear orders", "method": {"name": "r²SCAN", "program": "dft", "known_error": "On metals with no moment on V to Ni or in an f shell in our tests, it told rightly whether a magnet has a net moment or is an antiferromagnet in 4 of 7, gave moments to 7 of 18 that have no magnetic order, and made weak magnets' moments several times too large. Its competing phases and elements may have used any of our builds. Put on one zero, their energies agreed within 0.13 meV per atom in nine of ten, but about one magnetic run in fifty ended in another state."}, "notes": ["The moments are spins alone, and a site's is that within a sphere whose radius is about 0.4 of its atom's shortest bond.", "The polarisation is averaged over about 0.1 eV.", "r²SCAN can give a metal moments that are too large, or that the real one lacks, and can choose the wrong order."], "caution": "Some of these results are doubtful; see the notes after them.", "values": {"magnetic_order": "ferromagnetic", "kind_of_order_is_decided_in_this_method": false, "net_moment_μB_per_formula_unit": 0.81, "magnetisation_T": 0.17, "site_moments_μB": {"Zr": 0.42, "Cu": 0.05}, "spin_polarisation_at_fermi_level_percent": 8, "list_of_orders": [{"order": "spins opposed in none of the Zr–Zr pairs at 3.08 Å and half at 6.24 Å", "energy_meV_per_magnetic_atom": -2.6}, {"order": "spins opposed in none of the Zr–Zr pairs at 3.08 Å and all at 6.24 Å", "energy_meV_per_magnetic_atom": -0.7}, {"order": "parallel spins", "energy_meV_per_magnetic_atom": 0}, {"order": "spins opposed in half of the Zr–Zr pairs at 3.08 Å and 1/4 at 6.24 Å", "energy_meV_per_magnetic_atom": 4.9}]}, "structure": {"cell": {"a": 3.085, "c": 11.68}, "sites": [["Mg", "2a", 0, 0, 0], ["Zr", "2a", 0, 0, 0.2909], ["Cu", "2a", 0, 0, 0.6416]], "relaxed_in": "r²SCAN", "starting_structure": "a calculated one from the Alexandria database"}, "ground_state": {"method": "r²SCAN", "program": "dft", "energy_above_hull_meV_per_atom": 97}, "notes_on_the_results": {"notes": ["By their coarse meshes of k-points, the list's energies can be several meV off.", "The magnetic order is undecided, since the lowest states are too close to rank with confidence. One of them has opposed spins and no net moment, and the values are for another.", "No state is clearly lower than this one, of those found from eight collinear starts. The list's distances and energies, per Zr, are from rougher runs with fewer k-points, on the structure relaxed from parallel spins. With the full k-points, and relaxed only where that promised a gain, the best other state lies 0.1 meV per Zr lower. That is so slight that parallel spins are shown by convention. The list leaves out further states, from +17.5 up."]}}